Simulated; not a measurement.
{"series": "Wet etching by peracetic acid, as an oxidant, with 3 further water molecules: Si–H, with H or F on the centre", "what_changes": "the number of F groups on the centre", "about": "These values are gathered from the members' own records, and the series may have further members that aren't given here. A pair of members is compared in the methods that have both. The methods disagree on it if two put it in opposite orders, each by more than any stated margin, and it's otherwise too close to tell if one is within that margin. Signs are counted likewise. A percentage is null where the mean size is within the margin. Agreement between methods doesn't show that they're right.", "quantities": [{"quantity": "the free-energy barrier at 25 °C, in kJ/mol, as the largest rise from the separate reactants, their complex or an intermediate", "methods_and_checks": ["Each cluster is a free molecule, whose name gives the bond that breaks after a dash, or as atoms 1 and 2 of its SMILES, and one step's rate isn't a film's etch rate. The functionals' values are def2-TZVPD single points by PySCF 2.15.1, in SMD water unless another continuum is named, on B3LYP-D4's structures, which a learned potential proposed, and with B3LYP-D4's vibrations. Any CCSD(T) is Psi4 1.11's DLPNO, with MP2's correction to the basis limit and ωB97M-V's solvation. The separate reactants are the cluster alone, and the etchant with its waters, each at 1 mol/L but for water, which is pure. Every method's barrier is along the path whose top is the lowest found by ωB97M-V, though it may start from a minimum beside that path, and every method's highest free energy is on that same path, which needn't be the lowest by the other methods. These calculations missed their check against measurements. ωB97M-V's barriers are 13 kJ/mol (17%) off on average for molecules in water, and order 49 of 53 clearly different pairs rightly, but its differences are about as far off as the measured ones are large. Against films' etch rates it's 27 kJ/mol (30%) off for Si, Ge and their compounds, and 44 (54%) too low for metals' oxides. It orders only 24 of 35 clear pairs of films rightly, and wrongly makes nitride faster than silica in dilute HF, and Ge slower than Si in H₂O₂.", "In our oxidations by peroxides, ωB97M-V is on average 14 kJ/mol (about 12% of the barrier) above CCSD(T) at 100 highest saddles whose O–O is over 1.7 Å, by up to 49, but on average level with it at 292 shorter ones. So a barrier with a long O–O is probably too high, and its choice between two mechanisms with unlike O–O lengths is unreliable.", "The products' complex is the lowest oxidised form that was found, which may lie further steps beyond the last saddle."], "members": [{"member": "SiH₃–H", "note": "Oxidation in one step.", "ωB97M-V": 136.9, "PBE0-D3(BJ)": 118.4, "r²SCAN-D4": 91.4, "LC-ωPBE-D3(BJ)": 151.7, "CCSD(T)": 135.6, "ωB97M-V in C-PCM": 146.5}, {"member": "SiH₂F–H", "note": "Oxidation in several steps.", "ωB97M-V": 88.8, "PBE0-D3(BJ)": 71.5, "r²SCAN-D4": 40.6, "LC-ωPBE-D3(BJ)": 102.5, "CCSD(T)": 90.4, "ωB97M-V in C-PCM": 97.8}, {"member": "SiHF₂–H", "note": "Oxidation in several steps.", "ωB97M-V": 79.0, "PBE0-D3(BJ)": 58.8, "r²SCAN-D4": 25.1, "LC-ωPBE-D3(BJ)": 95.7, "CCSD(T)": 75.3, "ωB97M-V in C-PCM": 88.8}, {"member": "SiF₃–H", "note": "Oxidation in several steps. Its record lists a doubt.", "ωB97M-V": 74.2, "PBE0-D3(BJ)": 51.5, "r²SCAN-D4": 26.7, "LC-ωPBE-D3(BJ)": 91.8, "CCSD(T)": 68.2, "ωB97M-V in C-PCM": 85.4}], "agreement": {"margin": 4.0, "all methods": {"on_each_member's_sign": {"agree": 4, "disagree": 0}, "on_each_pair's_order": {"agree": 5, "disagree": 0, "too_close_to_tell": 1}}, "PBE0-D3(BJ) against ωB97M-V": {"on_each_member's_sign": {"agree": 4, "disagree": 0}, "on_each_pair's_order": {"agree": 6, "disagree": 0}, "mean_difference": -19.7, "mean_absolute_difference_as_percent_of_the_mean_size": 20.8, "mean_absolute_difference_in_changes_between_members_as_percent_of_their_mean_size": 9.0}, "r²SCAN-D4 against ωB97M-V": {"on_each_member's_sign": {"agree": 4, "disagree": 0}, "on_each_pair's_order": {"agree": 5, "disagree": 0, "too_close_to_tell": 1}, "mean_difference": -48.8, "mean_absolute_difference_as_percent_of_the_mean_size": 51.5, "mean_absolute_difference_in_changes_between_members_as_percent_of_their_mean_size": 13.1}, "LC-ωPBE-D3(BJ) against ωB97M-V": {"on_each_member's_sign": {"agree": 4, "disagree": 0}, "on_each_pair's_order": {"agree": 5, "disagree": 0, "too_close_to_tell": 1}, "mean_difference": 15.7, "mean_absolute_difference_as_percent_of_the_mean_size": 16.6, "mean_absolute_difference_in_changes_between_members_as_percent_of_their_mean_size": 6.9}, "CCSD(T) against ωB97M-V": {"on_each_member's_sign": {"agree": 4, "disagree": 0}, "on_each_pair's_order": {"agree": 6, "disagree": 0}, "mean_difference": -2.35, "mean_absolute_difference_as_percent_of_the_mean_size": 3.3, "mean_absolute_difference_in_changes_between_members_as_percent_of_their_mean_size": 12.7}, "ωB97M-V in C-PCM against ωB97M-V": {"on_each_member's_sign": {"agree": 4, "disagree": 0}, "on_each_pair's_order": {"agree": 5, "disagree": 0, "too_close_to_tell": 1}, "mean_difference": 9.9, "mean_absolute_difference_as_percent_of_the_mean_size": 10.5, "mean_absolute_difference_in_changes_between_members_as_percent_of_their_mean_size": 3.4}}}, {"quantity": "the path's highest free energy above the separate reactants at 25 °C, in kJ/mol", "methods_and_checks": ["Each cluster is a free molecule, whose name gives the bond that breaks after a dash, or as atoms 1 and 2 of its SMILES, and one step's rate isn't a film's etch rate. The functionals' values are def2-TZVPD single points by PySCF 2.15.1, in SMD water unless another continuum is named, on B3LYP-D4's structures, which a learned potential proposed, and with B3LYP-D4's vibrations. Any CCSD(T) is Psi4 1.11's DLPNO, with MP2's correction to the basis limit and ωB97M-V's solvation. The separate reactants are the cluster alone, and the etchant with its waters, each at 1 mol/L but for water, which is pure. Every method's barrier is along the path whose top is the lowest found by ωB97M-V, though it may start from a minimum beside that path, and every method's highest free energy is on that same path, which needn't be the lowest by the other methods. These calculations missed their check against measurements. ωB97M-V's barriers are 13 kJ/mol (17%) off on average for molecules in water, and order 49 of 53 clearly different pairs rightly, but its differences are about as far off as the measured ones are large. Against films' etch rates it's 27 kJ/mol (30%) off for Si, Ge and their compounds, and 44 (54%) too low for metals' oxides. It orders only 24 of 35 clear pairs of films rightly, and wrongly makes nitride faster than silica in dilute HF, and Ge slower than Si in H₂O₂.", "In our oxidations by peroxides, ωB97M-V is on average 14 kJ/mol (about 12% of the barrier) above CCSD(T) at 100 highest saddles whose O–O is over 1.7 Å, by up to 49, but on average level with it at 292 shorter ones. So a barrier with a long O–O is probably too high, and its choice between two mechanisms with unlike O–O lengths is unreliable.", "The products' complex is the lowest oxidised form that was found, which may lie further steps beyond the last saddle."], "members": [{"member": "SiH₃–H", "ωB97M-V": 136.9, "PBE0-D3(BJ)": 118.4, "r²SCAN-D4": 91.4, "LC-ωPBE-D3(BJ)": 151.7, "CCSD(T)": 135.6, "ωB97M-V in C-PCM": 146.5}, {"member": "SiH₂F–H", "ωB97M-V": 88.8, "PBE0-D3(BJ)": 71.5, "r²SCAN-D4": 40.6, "LC-ωPBE-D3(BJ)": 102.5, "CCSD(T)": 90.4, "ωB97M-V in C-PCM": 97.8}, {"member": "SiHF₂–H", "ωB97M-V": 79.0, "PBE0-D3(BJ)": 58.8, "r²SCAN-D4": 25.1, "LC-ωPBE-D3(BJ)": 95.7, "CCSD(T)": 75.3, "ωB97M-V in C-PCM": 88.8}, {"member": "SiF₃–H", "ωB97M-V": 74.2, "PBE0-D3(BJ)": 51.5, "r²SCAN-D4": 26.7, "LC-ωPBE-D3(BJ)": 91.8, "CCSD(T)": 68.2, "ωB97M-V in C-PCM": 85.4}], "agreement": {"margin": 4.0, "all methods": {"on_each_member's_sign": {"agree": 4, "disagree": 0}, "on_each_pair's_order": {"agree": 5, "disagree": 0, "too_close_to_tell": 1}}, "PBE0-D3(BJ) against ωB97M-V": {"on_each_member's_sign": {"agree": 4, "disagree": 0}, "on_each_pair's_order": {"agree": 6, "disagree": 0}, "mean_difference": -19.7, "mean_absolute_difference_as_percent_of_the_mean_size": 20.8, "mean_absolute_difference_in_changes_between_members_as_percent_of_their_mean_size": 9.0}, "r²SCAN-D4 against ωB97M-V": {"on_each_member's_sign": {"agree": 4, "disagree": 0}, "on_each_pair's_order": {"agree": 5, "disagree": 0, "too_close_to_tell": 1}, "mean_difference": -48.8, "mean_absolute_difference_as_percent_of_the_mean_size": 51.5, "mean_absolute_difference_in_changes_between_members_as_percent_of_their_mean_size": 13.1}, "LC-ωPBE-D3(BJ) against ωB97M-V": {"on_each_member's_sign": {"agree": 4, "disagree": 0}, "on_each_pair's_order": {"agree": 5, "disagree": 0, "too_close_to_tell": 1}, "mean_difference": 15.7, "mean_absolute_difference_as_percent_of_the_mean_size": 16.6, "mean_absolute_difference_in_changes_between_members_as_percent_of_their_mean_size": 6.9}, "CCSD(T) against ωB97M-V": {"on_each_member's_sign": {"agree": 4, "disagree": 0}, "on_each_pair's_order": {"agree": 6, "disagree": 0}, "mean_difference": -2.35, "mean_absolute_difference_as_percent_of_the_mean_size": 3.3, "mean_absolute_difference_in_changes_between_members_as_percent_of_their_mean_size": 12.7}, "ωB97M-V in C-PCM against ωB97M-V": {"on_each_member's_sign": {"agree": 4, "disagree": 0}, "on_each_pair's_order": {"agree": 5, "disagree": 0, "too_close_to_tell": 1}, "mean_difference": 9.9, "mean_absolute_difference_as_percent_of_the_mean_size": 10.5, "mean_absolute_difference_in_changes_between_members_as_percent_of_their_mean_size": 3.4}}}, {"quantity": "the free energy of the whole reaction with the neutral reagent, between separate molecules with no explicit water at 25 °C, in kJ/mol", "methods_and_checks": ["Each cluster is a free molecule, whose name gives the bond that breaks after a dash, or as atoms 1 and 2 of its SMILES, and one step's rate isn't a film's etch rate. The functionals' values are def2-TZVPD single points by PySCF 2.15.1, in SMD water unless another continuum is named, on B3LYP-D4's structures, which a learned potential proposed, and with B3LYP-D4's vibrations. Any CCSD(T) is Psi4 1.11's DLPNO, with MP2's correction to the basis limit and ωB97M-V's solvation. The separate reactants are the cluster alone, and the etchant with its waters, each at 1 mol/L but for water, which is pure.", "Against eight measured equilibria, ωB97M-V's net reactions are 28 kJ/mol (109%) too favourable for the four in which HF replaces a borate's OH, and 6 (47%) off on average for the rest."], "members": [{"member": "SiH₃–H", "ωB97M-V": -416.0, "PBE0-D3(BJ)": -407.2, "r²SCAN-D4": -402.0, "LC-ωPBE-D3(BJ)": -417.4, "CCSD(T)": -425.6, "ωB97M-V in C-PCM": -411.5}, {"member": "SiH₂F–H", "ωB97M-V": -446.5, "PBE0-D3(BJ)": -438.0, "r²SCAN-D4": -434.2, "LC-ωPBE-D3(BJ)": -447.7, "CCSD(T)": -455.7, "ωB97M-V in C-PCM": -442.3}, {"member": "SiHF₂–H", "ωB97M-V": -457.2, "PBE0-D3(BJ)": -449.0, "r²SCAN-D4": -446.1, "LC-ωPBE-D3(BJ)": -458.4, "CCSD(T)": -466.4, "ωB97M-V in C-PCM": -453.1}, {"member": "SiF₃–H", "ωB97M-V": -445.8, "PBE0-D3(BJ)": -438.4, "r²SCAN-D4": -436.2, "LC-ωPBE-D3(BJ)": -447.3, "CCSD(T)": -456.4, "ωB97M-V in C-PCM": -441.8}], "agreement": {"margin": 4.0, "all methods": {"on_each_member's_sign": {"agree": 4, "disagree": 0}, "on_each_pair's_order": {"agree": 5, "disagree": 0, "too_close_to_tell": 1}}, "PBE0-D3(BJ) against ωB97M-V": {"on_each_member's_sign": {"agree": 4, "disagree": 0}, "on_each_pair's_order": {"agree": 5, "disagree": 0, "too_close_to_tell": 1}, "mean_difference": 8.23, "mean_absolute_difference_as_percent_of_the_mean_size": 1.9, "mean_absolute_difference_in_changes_between_members_as_percent_of_their_mean_size": 3.6}, "r²SCAN-D4 against ωB97M-V": {"on_each_member's_sign": {"agree": 4, "disagree": 0}, "on_each_pair's_order": {"agree": 5, "disagree": 0, "too_close_to_tell": 1}, "mean_difference": 11.8, "mean_absolute_difference_as_percent_of_the_mean_size": 2.7, "mean_absolute_difference_in_changes_between_members_as_percent_of_their_mean_size": 11.6}, "LC-ωPBE-D3(BJ) against ωB97M-V": {"on_each_member's_sign": {"agree": 4, "disagree": 0}, "on_each_pair's_order": {"agree": 5, "disagree": 0, "too_close_to_tell": 1}, "mean_difference": -1.32, "mean_absolute_difference_as_percent_of_the_mean_size": 0.3, "mean_absolute_difference_in_changes_between_members_as_percent_of_their_mean_size": 0.9}, "CCSD(T) against ωB97M-V": {"on_each_member's_sign": {"agree": 4, "disagree": 0}, "on_each_pair's_order": {"agree": 5, "disagree": 0, "too_close_to_tell": 1}, "mean_difference": -9.65, "mean_absolute_difference_as_percent_of_the_mean_size": 2.2, "mean_absolute_difference_in_changes_between_members_as_percent_of_their_mean_size": 3.7}, "ωB97M-V in C-PCM against ωB97M-V": {"on_each_member's_sign": {"agree": 4, "disagree": 0}, "on_each_pair's_order": {"agree": 5, "disagree": 0, "too_close_to_tell": 1}, "mean_difference": 4.2, "mean_absolute_difference_as_percent_of_the_mean_size": 1.0, "mean_absolute_difference_in_changes_between_members_as_percent_of_their_mean_size": 1.3}}}]}